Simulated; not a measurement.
{"formula": "LaHfZrIr2", "space_group": "I-4m2", "property": "optical response and colour of a metal", "method": {"name": "r²SCAN", "program": "dft", "known_error": "In our tests on 21 metals, its reflectance near 633 nm missed the measured one by 4 percentage points in the median, but by 19 to 28 in copper, TiN and AuAl₂, and in an earlier test by 38 in VN."}, "notes": ["The spectrum is that of independent particles, without local fields or spin–orbit coupling. The free electrons' damping isn't calculated, but taken as 0.1 eV. The transitions between bands are smeared by 0.1 eV, and their lifetimes, which would smooth peaks and dips, are left out.", "A reflectance is a flat surface's at normal incidence, and the colour is that of its mirror reflection in daylight. They and ε are means over polarisations. The film is free-standing and has that mean ε, and the sunlight is AM1.5G. The sphere is far smaller than the wavelength, and a value for a range is a mean over photon energy. The dip is the lowest clear local minimum from 390 to 750 nm, and its place is only rough.", "r²SCAN misplaces the f levels of La, so the transitions from or to them are unreliable.", "The lowest plasmon is taken as the first energy at which ε₁ rises through zero with an ε₂ under 2, or under 5 if that zero is sharp. The strongest peak of energy loss can lie far higher. Over 8 eV ε₁ often grazes zero, so the plasmon can be many eV wide, and another zero could have counted. Its energy hasn't been tested against measurement."], "values": {"unscreened_plasma_energy_of_free_electrons_eV": 3.56, "least_unscreened_plasma_energy_over_polarisations_eV": 3.03, "polarisation_of_plasmon_and_onset": "across c", "lowest_plasmon_eV": 12.66, "interband_onset_eV": null, "reflectance_percent": {"450 nm": 43, "550 nm": 50, "633 nm": 54, "650 nm": 54}, "permittivity_at_633_nm": {"ε1": -1.1, "ε2": 23}, "dip_in_reflectance": {"wavelength_nm": 480, "reflectance_percent": 43}, "interband_ε2": {"0.5 eV": 50, "0.75 eV": 27, "1 eV": 22, "1.25 eV": 23, "1.5 eV": 23, "2 eV": 21, "3 eV": 13, "5 eV": 13}, "plasmonic_quality_−ε1/ε2_at_633_nm": 0.05, "colour_CIELAB": {"L*": 76, "a*": 2, "b*": 7, "C*": 8}, "sunlight_absorbed_by_an_opaque_piece_percent": 46, "daylight_through_a_10_nm_film_percent": 29, "width_of_hyperbolic_range_eV": 0.0, "absorption_of_a_small_sphere_in_water_um2_per_um3": {"400 to 700 nm": 15, "700 to 1350 nm": 6.0}, "mean_interband_ε2_from_800_to_2500_nm": 26}, "structure": {"cell": {"a": 4.536, "c": 10.994}, "sites": [["La", "2a", 0, 0, 0], ["Hf", "2c", 0, 0.5, 0.25], ["Zr", "2d", 0, 0.5, 0.75], ["Ir", "4e", 0, 0, 0.3805]], "relaxed_in": "r²SCAN", "starting_structure": "a calculated one from the Alexandria database"}, "ground_state": {"method": "r²SCAN", "program": "dft", "energy_above_hull_meV_per_atom": 1, "magnetic_order": "none"}, "notes_on_the_results": {"notes": ["The free electrons' plasma energy is 3.56 eV (3.8 across c and 3.0 along c). The plasmon is given for light polarised across c, where the crystal conducts best. That polarisation's ε₁ first rises through zero at 1.38 eV, but with an ε₂ of 18 that is too damped to count as a plasmon. The lowest zero that is sharp, or has little loss, is the plasmon at 12.66 eV.", "Up to 8 eV, the mean ε₂ of the transitions between bands has a local peak of 15 at 3.2 eV. For light polarised across c, the ε₂ of the transitions between bands is already over 1 at 0.3 eV, the lowest energy that is looked at, so no onset is given. A clear window, in which it stays under 1 just above the plasmon, is looked for only where the plasmon lies under 5 eV.", "At 633 nm, by axis, ε is 1.2 + 16i across c and −5.7 + 37i along c. Depending on the polarisation, it reflects 48% across c and 66% along c, a contrast of 17 points by the unrounded values.", "The absorption of a small sphere of it in water has no strong, clear peak between 0.5 and 5 eV, but rises to 38 μm² per μm³ by 5 eV. The sphere's plasmon needs ε₁ near −3.5 and a small ε₂.", "From 1.87 eV to 2.93 eV, ε₁ is negative for one polarisation and positive for another, and that is the widest of several such stretches. But to count as hyperbolic it has to be larger in size than ε₂ in both, and no such range is 0.05 eV wide. Within that stretch it comes nearest at 2.42 eV, where ε is 3.8 + 11i across c and −5.3 + 15i along c."]}, "run_times": {"this_property": ["r²SCAN single point with independent-particle optics (5 atoms, 512 k-points, 108 bands, k·p interpolation between the k-points): 79 s on 4 vCPUs (AMD EPYC)."]}}